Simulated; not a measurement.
{"formula": "VFe2Co", "space_group": "F-43m", "property": "orbital make-up of the electronic states", "method": {"name": "r²SCAN, with Löwdin's projections of the states", "program": "our DFT code", "known_error": "In our tests on 61 crystals, our DFT code and VASP agreed within 0.05 eV on a centre and 1 point on a share nine times in ten, but another choice of orbitals often changes a share by 10 to 60% of itself, and typically moves a centre by 0.1 eV, or by 0.3 for an early metal's d and 0.7 for a metal's p."}, "notes": ["Our DFT code projects the states on free atoms' orbitals, made orthogonal by Löwdin's method, and our own script averages over energy, so counts and shares are approximate.", "A shell's centre is the mean energy of the middle 80% of its filled states, over all its element's atoms, and its marks are the means around their 10% and 90% points. Its count includes its share of the bonds, so a formally empty shell has one too.", "Energies are from the Fermi level, and states are counted down to −12 eV, or −17 for V 3d. A shell may have gaps between its marks, so its centre is a mean and needn't be a level. Weight in a distant band can pull a mark far out, and the centre too.", "Densities of states are of both spins, and are converged to about 5%, except beside narrow peaks and in dips. Those at the Fermi level are averaged over about 0.1 eV, so beside a steep edge they take in its tail.", "The rest of the states lies in shells that aren't named, such as most elements' outer s, or in no orbital, as between the atoms. Most metals' empty p shells aren't projected on, so their neighbours' counts and shares take in part of that weight.", "The remaining notes are on the crystal's structure and ground state.", "r²SCAN puts the magnetic metals Cr, Fe and Co too low in energy beside many of their compounds, so one that has been made can seem unstable, most of all where that element is among its competing phases.", "r²SCAN can give a metal moments that are too large, or that the real one lacks, and can choose the wrong order."], "structure": {"cell": {"a": 5.733}, "sites": [["V", "4a", 0, 0, 0], ["Fe", "4b", 0.5, 0.5, 0.5], ["Fe", "4c", 0.25, 0.25, 0.25], ["Co", "4d", 0.75, 0.75, 0.75]], "relaxed_in": "r²SCAN", "starting_structure": "a calculated one from the Open Quantum Materials Database"}, "values": {"filled_shells": {"V 3d": {"electrons_per_atom": 4.0, "centre_eV": -2.45, "lower_mark_eV": -4.6, "upper_mark_eV": -0.5}, "Fe 3d": {"electrons_per_atom": 6.7, "centre_eV": -2.84, "lower_mark_eV": -4.8, "upper_mark_eV": -1.1}, "Co 3d": {"electrons_per_atom": 7.7, "centre_eV": -3.01, "lower_mark_eV": -4.8, "upper_mark_eV": -1.4}}, "states_at_the_fermi_level_per_eV_per_atom": 0.55, "mean_states_per_eV_per_atom_in_ranges_from_the_fermi_level": {"−1.5 to 0 eV": 0.88, "−0.3 to 0 eV": 0.49, "0 to 0.3 eV": 0.68, "0 to 1.5 eV": 1.22}, "shares_at_the_fermi_level_percent": {"V 3d": 50, "Fe 3d": 21, "Co 3d": 9, "the rest": 20}, "states_at_the_fermi_level_per_eV_per_atom_of_its_element": {"V 3d": 1.1, "Fe 3d": 0.24, "Co 3d": 0.2}}, "ground_state": {"method": "r²SCAN", "program": "our DFT code", "energy_above_hull_meV_per_atom": 70, "magnetic_order": "ferrimagnetic"}, "notes_on_the_results": {"notes": ["Within 1.5 eV of the Fermi level the density of states, per eV and atom and averaged over about 0.1 eV, is highest (2.07) at +1.20 eV. Within 1.5 eV of the Fermi level it is lowest (0.48) at −0.15 eV."]}, "run_times": {"this_property": ["Our DFT code, r²SCAN single point with density of states (4 atoms, 11×11×11 k-mesh, 20×20×20 k-mesh for the density of states, spin-polarised): 92 s on 4 vCPUs (Intel Xeon)."]}}